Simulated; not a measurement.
{"fragment": "Al(N(CH3)2)(acac)", "formula": "AlC7H13NO2", "abbreviations": {"acac": "acetylacetonate, C5H7O2"}, "face": "RuAl(110)", "about": "Part of a network of reactions for the thermal atomic layer deposition of RuAl on itself. The slab was cut from the crystal at rev-vdW-DF2's lattice (a = 2.993 Å), and is 6.3 Å thick, with its lowest 50% of atoms held and Al and Ru outermost. In rev-vdW-DF2 its surface energy is 42% above that of the lowest face that was tried, (100), at chemical potentials midway between those of the film's equilibria with its two neighbouring solids. In rev-vdW-DF2's tests of this slab with Cl, CO and an adatom, a finer k-mesh than the energies' moved an energy of adsorption by up to 0.007 eV (0.4%), a wider cell (where the site was the same) by 0.01 eV (0.6%), and more held layers by 0.05 eV (2.7%), where the percentages are of those energies' mean size. The clean slab has no moment in rev-vdW-DF2, but r²SCAN+rVV10 has a magnetic state that is 1 meV an atom lower, which isn't used.", "method": "Plane-wave PAW DFT. rev-vdW-DF2 made the structures and vibrations, from starts that learned potentials proposed, and r²SCAN+rVV10, optB88-vdW and RPBE are single points on those structures. optB88-vdW is close kin to rev-vdW-DF2, so their agreement shows little, and RPBE has no dispersion, so it binds large fragments too weakly. A star marks what is adsorbed. Each fragment is alone in its cell on a clean face, where a film that grows is crowded and rough. Energies are electronic, with no zero-point energy unless they say so. The slab is Al56Ru56, with its lowest 56 atoms held, in a cell of 1.77 nm² by 25 Å, with a dipole correction. Its k-mesh is 2×2 shifted for structures and 3×3 shifted for energies, which are extrapolated from a Gaussian smearing of 0.2 eV. Each energy had a search for lower electronic states. rev-vdW-DF2's also tested for a magnet, and the other methods have spin only where it found one. Free molecules and solids were relaxed in rev-vdW-DF2 too, in cells and meshes of their own, and each method has one cutoff for them and the slab. Atoms count as bonded within 1.22 times the sum of their covalent radii plus 0.1 Å, and hollows of different stacking aren't told apart. Wavenumbers are with the slab held still, so by the reduced mass the stretch of a bond to one of its atoms is too low, by up to about half where that atom is much the lighter.", "search": "The learned potential PET-MAD relaxed 112 starts, which were made by docking it at random sites. It then tried 96 changes to the lowest. Another learned potential relaxed 144 more starts. DFT relaxed 4 of the proposed structures.", "known_errors": ["Against 9 binding energies of H, O and small molecules on Ru, Rh and Ir, derived from measurements, the mean absolute error was 0.33 eV (29% of the mean size) in rev-vdW-DF2, 0.49 (43%) in r²SCAN+rVV10, 0.33 (29%) in optB88-vdW and 0.29 (25%) in RPBE. In rev-vdW-DF2, all of them were too strong. RPBE's error is mostly that of NH₃ and two alkanes, which it binds too weakly or not at all. In rev-vdW-DF2, 7 differences between them of over 0.2 eV (0.61 on average) were 25% off, and 100% had the right sign. So rev-vdW-DF2 missed our pass mark (0.2 eV and 25%, with differences under 50% off and 85% right in sign). Trends between faces are barely tested. No measured case had a halogen, a precursor or a large ligand, or was on Mo or a compound.", "In all 26 whole reactions that were checked against tabulated enthalpies (of metal halides, carbonyls and RuO₄), all four methods put the way from the gaseous precursor to the film too far uphill, by a mean 1.6 to 1.9 eV a molecule (47% to 57% of the mean size). Their spread doesn't show this error, and how it's shared among the steps is unknown.", "A random 75 early fragments were searched again, about three times as hard and from another seed. In rev-vdW-DF2 that found a state over 0.1 eV lower (3% of a mean formation energy) in 6 of them, by at most 0.8 eV. The larger ones among them had had about 50 to 65 starts on PET-MAD, where later ones have 112."], "first_starts_that_became_something_else_on_PET-MAD": {"Al(CH3C(O)CC(CH3)O)(N(CH3)2)* + H*": 7, "Al(CH3C(O)CC(CH2)O)(N(CH3)2)* + 2 H*": 1, "AlH(CH3C(O)CC(CH3)O)(N(CH3)2)*": 1, "Al(CH3C(O)CHC(CH2)O)(N(CH3)2)* + H*": 1}, "formation_energy_eV": {"reaction": "Al(solid) + 7 CH4(g) + 2 H2O(g) + NH3(g) → Al(N(CH3)2)(acac)* + 11 H2(g)", "rev-vdW-DF2": 2.73, "r²SCAN+rVV10": 3.34, "optB88-vdW": 2.31, "RPBE": 5.84, "range": "3.53 eV, 99% of their mean size (1.03 eV without RPBE)", "signs": "agree"}, "in_rev-vdW-DF2": {"bonded": "Al to 1 Al and 2 Ru; N to 1 Ru", "bonds_to_the_slab_Å": {"Al1–Ru(s)": [2.51, 2.69], "Al1–Al(s)": [2.89], "N20–Ru(s)": [2.25]}, "own_bonds_Å": {"C2–C6": 1.49, "Al1–O7": 1.84, "C6–O7": 1.3, "C6–C8": 1.4, "C8–C10": 1.41, "C10–C11": 1.49, "Al1–O15": 1.84, "C10–O15": 1.3, "Al1–N20": 1.9, "C16–N20": 1.47, "N20–C21": 1.47}, "bader_charge_e": 0.63, "bader_charges_e": {"Al1": 2.25, "C2": 0.0, "C6": 0.71, "O7": -1.31, "C8": -0.05, "C10": 0.73, "C11": 0.01, "O15": -1.3, "C16": 0.31, "N20": -1.27, "C21": 0.31}, "work_function_eV": {"clean": 4.91, "with_it": 4.08}, "d_band_centre_of_the_bonded_atoms_when_clean_eV": -0.83, "largest_move_of_a_slab_atom_Å": 0.24, "wavenumbers_cm-1": "18 45 55 63 66 98 117 146 150 157 169 178 184 197 254 263 288 303 351 370 378 406 450 500 521 570 605 626 688 786 916 931 933 987 1002 1004 1013 1016 1072 1111 1124 1171 1207 1278 1318 1340 1348 1382 1386 1409 1410 1413 1417 1425 1429 1432 1446 1504 1519 2708 2865 2871 2913 2917 2921 2967 2990 2998 3011 3056 3057 3117", "poses_and_their_eV_above_it_on_the_structures_mesh": [["Al to 1 Al and 2 Ru; N to 1 Ru", 0.0], ["Al to 2 Al and 2 Ru; N to 1 Ru", 0.0], ["Al to 1 Al and 2 Ru; C to 1 Ru (×2); O to 1 Al; N to 1 Ru", 0.01], ["Al to 2 Al and 1 Ru; C to 1 Ru (×2); C to 2 Ru; O to 1 Al; N to 1 Ru", 0.28]], "structure_Å": "Al1 0.00 0.00 2.14; C2 3.23 -2.03 3.52; H3 2.77 -2.94 3.92; H4 3.54 -2.27 2.47; H5 4.13 -1.76 4.08; C6 2.24 -0.93 3.44; O7 1.08 -1.26 2.94; C8 2.55 0.38 3.83; H9 3.54 0.58 4.22; C10 1.62 1.44 3.81; C11 1.99 2.80 4.29; H12 2.14 3.44 3.40; H13 2.92 2.81 4.88; H14 1.17 3.24 4.86; O15 0.41 1.32 3.35; C16 -1.89 -1.97 3.12; H17 -1.80 -1.83 4.22; H18 -2.89 -2.41 2.91; H19 -1.13 -2.68 2.79; N20 -1.75 -0.68 2.43; C21 -2.71 0.27 3.03; H22 -2.60 1.28 2.59; H23 -2.54 0.34 4.12; H24 -3.75 -0.06 2.86; Al(s) 0.84 -1.69 -0.05; Ru(s) -1.66 -0.85 0.20; Ru(s) 0.89 0.91 -0.02"}, "run_times": ["a search for a fragment's poses with the learned potential PET-MAD (136 atoms): 1,213 s on 16 vCPUs (AMD EPYC).", "relaxations with a learned potential, and not DFT (136 atoms): 34 s on one shared H100.", "rev-vdW-DF2 relaxation of a slab, 5 runs (112 to 136 atoms): 59 to 2,316 s each on 16 vCPUs (AMD EPYC, Intel Xeon).", "rev-vdW-DF2 single point on a slab, with a search for lower electronic states, 4 runs (112 to 136 atoms): 43 to 1,091 s each on 16 vCPUs (AMD EPYC, Intel Xeon).", "r²SCAN+rVV10 single point on a slab, with a search for lower electronic states, 2 runs (112 to 136 atoms): 177 to 672 s each on 16 vCPUs (AMD EPYC, Intel Xeon).", "optB88-vdW single point on a slab, with a search for lower electronic states, 2 runs (112 to 136 atoms): 193 to 302 s each on 16 vCPUs (Intel Xeon).", "RPBE single point on a slab, with a search for lower electronic states, 2 runs (112 to 136 atoms): 69 to 74 s each on 16 vCPUs (AMD EPYC, Intel Xeon).", "rev-vdW-DF2 force constants of an adsorbate by finite differences in the DFT code, 4 runs (136 atoms): 958 to 1,415 s each on 16 vCPUs (AMD EPYC, Intel Xeon)."]}